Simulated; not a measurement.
{"formula": "Mg3CoAl3Si2", "space_group": "P-62m", "property": "electric field gradients and quadrupole couplings", "method": {"name": "r²SCAN", "program": "dft", "known_error": "In our tests on 74 crystals, 83 quadrupole couplings of various elements lay typically 10% from the measured ones, and within 25% four times in five, though small ones can be far off."}, "notes": ["The gradients are for atoms at rest. Vzz is the tensor's principal value of largest size. A coupling is the size of eQVzz/h, for the isotope's tabulated quadrupole moment Q (Stone, IAEA, INDC(NDS)-0833, 2021).", "The remaining notes are on the crystal's structure and ground state.", "r²SCAN puts the magnetic metals Cr, Fe and Co too low in energy beside many of their compounds, so one that has been made can seem unstable, most of all where that element is among its competing phases."], "caution": "Some of these results are doubtful; see the notes after them.", "values": {"sites": {"Mg": {"Vzz_1e21_V_per_m2": -0.97, "asymmetry": 0.5, "isotope": "25Mg", "quadrupole_coupling_size_MHz": 4.66, "highest_NQR_line_MHz": 1.34}, "Co": {"Vzz_1e21_V_per_m2": 5.11, "asymmetry": 0.0, "isotope": "59Co", "quadrupole_coupling_size_MHz": 51.9, "highest_NQR_line_MHz": 11.1}, "Al": {"Vzz_1e21_V_per_m2": 1.31, "asymmetry": 0.92, "Vzz_axis": "at right angles to c", "isotope": "27Al", "quadrupole_coupling_size_MHz": 4.64, "highest_NQR_line_MHz": 1.24}, "Si": {"Vzz_1e21_V_per_m2": 2.26, "asymmetry": 0.0}}}, "structure": {"cell": {"a": 6.882, "c": 3.567}, "sites": [["Mg", "3f", 0.3878, 0, 0], ["Co", "1a", 0, 0, 0], ["Al", "3g", 0.7592, 0, 0.5], ["Si", "2d", "1/3", "2/3", 0.5]], "relaxed_in": "r²SCAN", "starting_structure": "a calculated one from the Alexandria database"}, "ground_state": {"method": "r²SCAN", "program": "dft", "energy_above_hull_meV_per_atom": 119, "magnetic_order": "none"}, "notes_on_the_results": {"notes": ["By Löwdin's projections, Al's p orbital along the axis of Vzz holds 0.79 electrons, and the two across it 0.86 each on average. These counts move charge from anions to cations, so they compare only between sites with like neighbours, and to about 0.03 electron. In our tests an imbalance of under 0.2 electron followed the gradient poorly.", "At Mg, Co and Si, a coarser mesh of k-points may change the gradient by up to a quarter, or by 0.04 × 10²¹ V/m² where it is small.", "Where the asymmetry is near 1, Vzz's sign and axis say little."]}, "run_times": {"this_property": ["r²SCAN single point with electric field gradients (9 atoms, 3,312 k-points): 10 s on 16 vCPUs (AMD EPYC).", "r²SCAN single point with electric field gradients (9 atoms, 1,800 k-points): 44 s on 4 vCPUs (Intel Xeon).", "r²SCAN single point (9 atoms, 686 k-points): 30 s on 4 vCPUs (Intel Xeon).", "Together these used 7.6 vCPU-minutes."]}}